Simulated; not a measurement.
{"material": "V₃Ir on Si(110)", "family": "metallic compounds on silicon and germanium", "design": {"semiconductor": "Si", "face": "(110)", "contact": "V3Ir"}, "name": "V₃Ir on Si(110)", "semiconductor": "Si", "semiconductor_face": "(110)", "contact": "V3Ir", "contact_structure": "relaxed from COD 1523683", "contact_space_group": "Pm-3n", "spin": "none, so any magnetic order is left out", "terminating_element": null, "segregated_element": null, "method": "Periodic cells of alternating semiconductor and contact, each with two interfaces and its own orientation of the contact, which takes the strain. The learned potential PET-MAD chose each cell's endings and arrangement. Our DFT code then relaxed all but the semiconductor's middle in r²SCAN (PAW, 480 eV). A barrier joins r²SCAN's Fermi level to the bulk's HSE06 band edges through the electrostatic potential in that middle, with spin–orbit coupling in the valence edge. It and the interface energy are means of the cell's two interfaces. The interface energy is against the bulk semiconductor and the strained contact, whose strain energy is the learned potential's, at the chemical potentials given, which are in the middle of any range that is left free, and against the pure element for any added atoms. That with no reservoir has each cell at the potentials that favour it least, of those that the two crystals allow. A relaxation has settled once its forces are under 0.12 eV/Å and the next step promises under 0.03 eV, or once they are under 0.35 eV/Å and two steps have gained under 0.03 eV.", "check_against_measurements": {"summary": "This method failed its comparison with measurements on such contacts. Against published barriers of 12 compound contacts on Si and Ge, half of them sputtered nitrides and most with one reading, it was 0.30 eV off (root mean square). The difference between two contacts was 0.36 eV off, which is worse than the 0.26 eV of predicting none, and had the right sign in only 7 of 18 pairs that differ by 0.2 eV or more. Three of the nitrides, including the worst miss, had an amorphous layer at the interface, which the calculation lacks, but it fails without them too. SiGe and interface energies are unchecked. So these values are this method's, and aren't known to be a real contact's.", "properties": {}}, "notes": ["with one cell, the barrier is that of the arrangement found, and another search could give a different one", "every interface is clean and at 0 K; the search lets the outer 3 to 4 Å of each crystal mix, which for a reactive metal can take up most or all of the contact, as that may be only 11 Å thick", "the search is short and can miss the lowest arrangement, and the barriers have no image lowering or band bending", "the k-mesh is shifted to leave out the zone's centre, so states at a band's very edge aren't sampled; a negative barrier means that the Fermi level lies in the band, and its size is rough", "VASP supplied the band edges' small steps from the k-mesh to the true extrema, and the spin–orbit shift"], "electron_barrier_eV": 0.64, "hole_barrier_eV": 0.48, "hse06_band_gap_eV": 1.12, "interface_energy_J_per_m2": 0.84, "interface_energy_with_no_reservoir_J_per_m2": 1.32, "values_are": "means over the cells", "cells_without_a_result": 0, "barrier_standard_error_eV": 0.14, "barrier_standard_error_is": "from the 0.14 eV by which such a contact's cells usually scatter", "chemical_potentials_against_the_elements_eV": {"Si": 0.0, "V": -0.38, "Ir": -1.13}, "cells": [{"contact_face": "(110)", "contact_strains_percent": [-0.9, -0.9], "area_angstrom2": 62.8, "formula": "Ir20Si76V50", "electron_barrier_eV": 0.64, "hole_barrier_eV": 0.48, "interface_energy_J_per_m2": 0.84, "k_mesh": [4, 4, 1], "largest_force_eV_per_angstrom": 0.059, "relaxation_settled": true, "thickest_mixed_layer_angstrom": 0.3, "contact_atoms": 70, "contact_atoms_over_3.6_angstrom_from_the_semiconductors": 44, "structure_from_the_learned_potential": {"lattice_angstrom": [[3.846, 5.44, 0.0], [-7.693, 5.44, 0.0], [-1.383, 3.075, 38.579]], "species": ["V", "V", "V", "V", "V", "V", "V", "V", "V", "V", "V", "V", "Ir", "Ir", "Ir", "Ir", "Si", "Si", "Si", "V", "Si", "Si", "Si", "Si", "Si", "Si", "Si", "Si", "Si", "Si", "Si", "Si", "Si", "Si", "Si", "Si", "Si", "Si", "Si", "Si", "Si", "Si", "Si", "Si", "Si", "Si", "Si", "Si", "Si", "Si", "Si", "Si", "Si", "Si", "Si", "Si", "Si", "Si", "Si", "Si", "Si", "Si", "Si", "Si", "Si", "Si", "Si", "Si", "Si", "Si", "Si", "Si", "Si", "Si", "Si", "Si", "Si", "Si", "Si", "Si", "Si", "Si", "Si", "Si", "Si", "Si", "Si", "Si", "Si", "Si", "V", "Si", "Si", "Si", "Ir", "Ir", "Ir", "Ir", "V", "V", "V", "V", "V", "V", "V", "V", "V", "V", "V", "V", "Ir", "Ir", "Ir", "Ir", "V", "V", "V", "V", "V", "V", "V", "V", "V", "V", "V", "V", "Ir", "Ir", "Ir", "Ir", "V", "V", "V", "V", "V", "V", "V", "V", "V", "V", "V", "V", "Ir", "Ir", "Ir", "Ir"], "cartesian_positions_angstrom": [[-0.754, 7.969, -15.1], [3.095, 5.27, -15.071], [-3.634, 7.992, -15.064], [0.204, 5.248, -15.005], [-2.153, 3.915, -14.22], [-4.108, 5.273, -14.228], [-0.267, 2.576, -14.178], [-6.029, 6.643, -14.189], [-2.636, 9.404, -13.444], [2.117, 3.925, -13.41], [-1.705, 6.592, -13.421], [1.112, 6.525, -13.372], [-4.05, 3.18, -12.623], [-0.298, 0.578, -12.606], [-4.072, 7.288, -12.541], [-0.333, 4.542, -12.24], [-2.842, 5.092, -11.847], [1.116, 2.42, -11.784], [-1.674, 2.625, -11.737], [-5.566, 5.287, -11.607], [-4.089, 9.417, -11.3], [-2.043, 8.118, -11.243], [-0.022, 5.406, -9.934], [-1.952, 1.375, -9.709], [-5.848, 6.882, -9.663], [-3.846, 5.475, -9.603], [3.812, 5.422, -9.489], [-1.892, 6.766, -9.379], [-0.003, 4.122, -7.869], [-1.912, 2.727, -7.76], [-3.834, 4.08, -7.692], [1.902, 2.744, -7.7], [-3.84, 9.491, -7.6], [-1.898, 8.183, -7.562], [-1.9, 6.771, -5.717], [-5.776, 6.8, -5.779], [-1.929, 1.384, -5.8], [-3.84, 5.446, -5.77], [-0.015, 0.018, -5.737], [0.018, 5.411, -5.836], [-3.846, 4.08, -3.846], [-3.846, 9.519, -3.846], [0.0, 4.08, -3.846], [-1.923, 8.159, -3.846], [1.923, 2.72, -3.846], [-1.923, 2.72, -3.846], [-1.923, 6.8, -1.923], [-5.77, 6.8, -1.923], [-1.923, 1.36, -1.923], [-3.846, 5.44, -1.923], [0.0, 0.0, -1.923], [0.0, 5.44, -1.923], [-3.846, 4.08, 0.0], [-3.846, 9.519, 0.0], [0.0, 4.08, 0.0], [-1.923, 8.159, 0.0], [1.923, 2.72, 0.0], [-1.923, 2.72, 0.0], [-1.923, 6.8, 1.923], [-5.77, 6.8, 1.923], [-1.923, 1.36, 1.923], [-3.846, 5.44, 1.923], [0.0, 0.0, 1.923], [0.0, 5.44, 1.923], [-3.846, 4.08, 3.846], [-3.846, 9.519, 3.846], [0.0, 4.08, 3.846], [-1.923, 8.159, 3.846], [1.923, 2.72, 3.846], [-1.923, 2.72, 3.846], [-1.94, 6.83, 5.838], [-5.754, 6.781, 5.737], [-1.929, 1.353, 5.77], [-3.84, 5.418, 5.799], [0.006, 0.001, 5.778], [-0.022, 5.468, 5.718], [-0.023, 4.055, 7.562], [1.919, 2.75, 7.6], [-3.826, 9.497, 7.699], [-1.935, 2.719, 7.691], [-3.855, 4.074, 7.758], [-1.919, 8.122, 7.868], [-0.031, 5.474, 9.377], [-5.732, 6.816, 9.487], [1.923, 6.762, 9.6], [-3.766, 10.798, 9.66], [-3.813, 5.424, 9.708], [-1.897, 6.836, 9.932], [0.12, 4.131, 11.249], [-5.53, 8.264, 11.3], [-0.204, 1.512, 11.609], [-4.082, 4.168, 11.738], [-3.036, 9.82, 11.778], [0.922, 7.145, 11.845], [-1.585, 7.697, 12.24], [2.155, 4.956, 12.539], [-5.468, 6.224, 12.604], [-1.715, 3.614, 12.627], [-3.03, 5.716, 13.372], [-0.212, 5.647, 13.424], [-4.036, 8.318, 13.41], [0.714, 2.837, 13.443], [-7.427, 5.595, 14.192], [-5.496, 4.223, 14.182], [-1.655, 1.525, 14.23], [-3.61, 2.882, 14.222], [-2.121, 6.996, 15.006], [1.715, 4.25, 15.066], [-5.012, 6.974, 15.068], [-1.167, 4.272, 15.096], [-3.576, 4.94, 15.893], [0.269, 2.209, 15.932], [-3.577, 9.016, 15.92], [0.276, 6.295, 15.933], [-5.975, 5.612, 16.733], [-2.134, 2.906, 16.746], [-1.177, 8.332, 16.741], [2.678, 5.616, 16.75], [-3.573, 6.974, 17.588], [0.272, 4.253, 17.606], [-1.654, 5.619, 17.595], [-5.498, 8.331, 17.6], [-3.093, 9.694, 18.449], [0.75, 6.978, 18.455], [-4.051, 4.264, 18.454], [-0.21, 1.536, 18.448], [-1.652, 7.658, 19.289], [2.194, 4.939, 19.289], [-5.498, 6.296, 19.286], [-1.652, 3.578, 19.293], [-4.053, 8.337, 20.122], [-0.21, 5.621, 20.129], [-3.098, 5.613, 20.128], [0.755, 2.901, 20.134], [-5.495, 4.253, 20.985], [-1.651, 1.541, 20.98], [-3.577, 2.898, 20.991], [-7.421, 5.619, 20.974], [-5.016, 6.968, 21.834], [-1.175, 4.264, 21.846], [-2.126, 6.984, 21.842], [1.713, 4.26, 21.833], [-3.575, 4.937, 22.685], [0.274, 2.228, 22.644], [-3.579, 9.019, 22.645], [0.274, 6.298, 22.66]]}, "structure_relaxed_in_r2scan": {"lattice_angstrom": [[3.846, 5.44, 0.0], [-7.693, 5.44, 0.0], [-1.362, 3.095, 38.611]], "species": ["V", "V", "V", "V", "V", "V", "V", "V", "V", "V", "V", "V", "Ir", "Ir", "Ir", "Ir", "Si", "Si", "Si", "V", "Si", "Si", "Si", "Si", "Si", "Si", "Si", "Si", "Si", "Si", "Si", "Si", "Si", "Si", "Si", "Si", "Si", "Si", "Si", "Si", "Si", "Si", "Si", "Si", "Si", "Si", "Si", "Si", "Si", "Si", "Si", "Si", "Si", "Si", "Si", "Si", "Si", "Si", "Si", "Si", "Si", "Si", "Si", "Si", "Si", "Si", "Si", "Si", "Si", "Si", "Si", "Si", "Si", "Si", "Si", "Si", "Si", "Si", "Si", "Si", "Si", "Si", "Si", "Si", "Si", "Si", "Si", "Si", "Si", "Si", "V", "Si", "Si", "Si", "Ir", "Ir", "Ir", "Ir", "V", "V", "V", "V", "V", "V", "V", "V", "V", "V", "V", "V", "Ir", "Ir", "Ir", "Ir", "V", "V", "V", "V", "V", "V", "V", "V", "V", "V", "V", "V", "Ir", "Ir", "Ir", "Ir", "V", "V", "V", "V", "V", "V", "V", "V", "V", "V", "V", "V", "Ir", "Ir", "Ir", "Ir"], "cartesian_positions_angstrom": [[-0.758, 7.953, -15.114], [3.077, 5.253, -15.09], [-3.634, 7.985, -15.067], [0.173, 5.219, -15.007], [-2.183, 3.894, -14.227], [-4.126, 5.257, -14.222], [-0.291, 2.538, -14.191], [-6.049, 6.619, -14.192], [-2.62, 9.404, -13.43], [2.092, 3.89, -13.424], [-1.737, 6.564, -13.398], [1.08, 6.508, -13.347], [-4.08, 3.134, -12.664], [-0.338, 0.539, -12.623], [-4.07, 7.288, -12.579], [-0.336, 4.516, -12.251], [-2.889, 5.031, -11.83], [1.082, 2.397, -11.793], [-1.7, 2.596, -11.752], [-5.591, 5.316, -11.576], [-4.099, 9.38, -11.322], [-2.047, 8.111, -11.237], [-0.01, 5.406, -9.966], [-1.932, 1.368, -9.701], [-5.825, 6.881, -9.642], [-3.802, 5.503, -9.587], [3.822, 5.391, -9.509], [-1.857, 6.79, -9.367], [-0.001, 4.139, -7.88], [-1.901, 2.729, -7.753], [-3.826, 4.092, -7.692], [1.894, 2.745, -7.68], [-3.837, 9.486, -7.602], [-1.888, 8.191, -7.545], [-1.892, 6.772, -5.712], [-5.774, 6.791, -5.773], [-1.927, 1.387, -5.796], [-3.833, 5.447, -5.771], [-0.018, 0.016, -5.738], [0.022, 5.409, -5.839], [-3.846, 4.08, -3.846], [-3.846, 9.519, -3.846], [0.0, 4.08, -3.846], [-1.923, 8.159, -3.846], [1.923, 2.72, -3.846], [-1.923, 2.72, -3.846], [-1.923, 6.8, -1.923], [-5.77, 6.8, -1.923], [-1.923, 1.36, -1.923], [-3.846, 5.44, -1.923], [0.0, 0.0, -1.923], [0.0, 5.44, -1.923], [-3.846, 4.08, 0.0], [-3.846, 9.519, 0.0], [0.0, 4.08, 0.0], [-1.923, 8.159, 0.0], [1.923, 2.72, 0.0], [-1.923, 2.72, 0.0], [-1.923, 6.8, 1.923], [-5.77, 6.8, 1.923], [-1.923, 1.36, 1.923], [-3.846, 5.44, 1.923], [0.0, 0.0, 1.923], [0.0, 5.44, 1.923], [-3.846, 4.08, 3.846], [-3.846, 9.519, 3.846], [0.0, 4.08, 3.846], [-1.923, 8.159, 3.846], [1.923, 2.72, 3.846], [-1.923, 2.72, 3.846], [-1.946, 6.83, 5.838], [-5.752, 6.783, 5.737], [-1.937, 1.352, 5.77], [-3.842, 5.413, 5.795], [0.004, 0.009, 5.771], [-0.031, 5.468, 5.711], [-0.036, 4.048, 7.542], [1.913, 2.753, 7.6], [-3.818, 9.493, 7.676], [-1.944, 2.708, 7.689], [-3.869, 4.07, 7.751], [-1.923, 8.101, 7.877], [-0.067, 5.449, 9.362], [-5.747, 6.846, 9.504], [1.877, 6.735, 9.582], [-3.792, 10.796, 9.637], [-3.84, 5.431, 9.697], [-1.914, 6.831, 9.961], [0.122, 4.126, 11.231], [-5.519, 8.297, 11.316], [-0.18, 1.482, 11.569], [-4.07, 4.199, 11.746], [-3.006, 9.839, 11.786], [0.964, 7.204, 11.824], [-1.589, 7.72, 12.245], [2.146, 4.948, 12.572], [-5.433, 6.257, 12.615], [-1.69, 3.662, 12.658], [-3.004, 5.728, 13.339], [-0.189, 5.672, 13.392], [-4.016, 8.346, 13.418], [0.695, 2.833, 13.424], [-7.415, 5.617, 14.185], [-5.48, 4.258, 14.184], [-1.645, 1.538, 14.215], [-3.588, 2.901, 14.22], [-2.099, 7.016, 14.999], [1.708, 4.25, 15.06], [-5.002, 6.982, 15.082], [-1.168, 4.282, 15.107], [-3.565, 4.957, 15.896], [0.274, 2.216, 15.927], [-3.567, 9.014, 15.906], [0.274, 6.308, 15.917], [-5.98, 5.606, 16.746], [-2.137, 2.899, 16.754], [-1.159, 8.364, 16.745], [2.69, 5.629, 16.752], [-3.565, 6.989, 17.6], [0.28, 4.264, 17.61], [-1.646, 5.634, 17.598], [-5.489, 8.343, 17.605], [-3.088, 9.699, 18.453], [0.756, 6.985, 18.454], [-4.045, 4.268, 18.443], [-0.204, 1.542, 18.448], [-1.645, 7.664, 19.302], [2.202, 4.944, 19.302], [-5.493, 6.303, 19.299], [-1.643, 3.586, 19.304], [-4.045, 8.343, 20.148], [-0.201, 5.63, 20.15], [-3.091, 5.621, 20.16], [0.761, 2.907, 20.155], [-5.49, 4.255, 21.005], [-1.646, 1.545, 20.998], [-3.571, 2.9, 21.003], [-7.416, 5.625, 20.993], [-4.998, 6.99, 21.85], [-1.156, 4.283, 21.857], [-2.13, 6.966, 21.859], [1.714, 4.261, 21.852], [-3.57, 4.933, 22.707], [0.284, 2.234, 22.676], [-3.562, 9.021, 22.686], [0.279, 6.316, 22.697]]}}], "notes_on_the_results": {"notes": ["the search could add or remove atoms at the chemical potentials given, as if from a reservoir, and the interface energy includes what that gained; had the two crystals been their only source, with pure elements left over, the same cells would give 1.32 J/m², or less if those elements reacted in turn"]}, "run_times": ["structure search with the learned potential PET-MAD (146 atoms): 1,059 s on 16 vCPUs (AMD EPYC).", "r²SCAN relaxation in our DFT code (146 atoms): 169 s on 16 vCPUs (AMD EPYC).", "r²SCAN single point in our DFT code (146 atoms): 1,580 s on 16 vCPUs (Intel Xeon)."]}